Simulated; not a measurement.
{"formula": "RbK2BiBr6", "space_group": "R3", "property": "effective masses", "method": {"name": "r²SCAN+rVV10 without spin–orbit coupling or phonons, as the bare bands' conductivity masses, averaged over each edge's carriers at 300 K", "program": "The DFT code and BoltzTraP2 26.3.1"}, "notes": ["A carrier's mass is the harmonic mean over directions.", "The distance to the next band is the least at one k-point, among the states within 0.1 eV of the edge.", "A density-of-states mass gives the effective density of states at 300 K, and can lie under the conductivity mass where a band isn't parabolic.", "Spin–orbit coupling on its heavy atoms can change the masses markedly.", "Coordinates of k are in the reciprocal axes of the conventional cell.", "The remaining notes are on the crystal's structure and ground state.", "Without spin–orbit coupling, the gap in r²SCAN+rVV10 of a compound of Pb, Bi or Po can be far wider than the real one, as it is in PbTe and Bi₂Te₃.", "With spin–orbit coupling a gap in r²SCAN+rVV10 is usually too narrow, so it needn't be nearer the real one than the gap without."], "caution": "Some of these results are doubtful; see the notes after them.", "values": {"electron_mass_mₑ": 2.5, "electron_masses_by_direction_mₑ": {"in the ab plane": 3.1, "along c": 1.8}, "electron_density_of_states_mass_mₑ": 4.9, "effective_density_of_conduction_states_at_300_K_per_cm3": 2.8e+20, "conduction_bottom_at": "zone-boundary point k = (0.5, 0, 0.5)", "distance_to_the_next_conduction_band_eV": 0.07, "hole_mass_mₑ": 21, "hole_masses_by_direction_mₑ": {"in the ab plane": 22, "along c": 19}, "hole_density_of_states_mass_mₑ": 13, "effective_density_of_valence_states_at_300_K_per_cm3": 1.2e+21, "valence_top_at": "zone-boundary point k = (0, 0, 1.5)", "distance_to_the_next_valence_band_eV": 0.32}, "structure": {"cell": {"a": 8.125, "c": 20.581}, "sites": [["Rb", "3a", 0, 0, 0], ["K", "3a", 0, 0, 0.2054], ["K", "3a", 0, 0, 0.7219], ["Bi", "3a", 0, 0, 0.5142], ["Br", "9b", 0.052, 0.3478, 0.1065], ["Br", "9b", 0.0616, 0.6725, 0.2676]], "relaxed_in": "r²SCAN+rVV10", "starting_structure": "a calculated one from the Alexandria database"}, "ground_state": {"method": "r²SCAN+rVV10", "program": "dft", "energy_above_hull_meV_per_atom": 45, "magnetic_order": "none"}, "notes_on_the_results": {"on_the_method": {"known_error": "We have no test on bands as narrow as its holes', whose masses depend strongly on the functional, and whose real carriers often hop as small polarons."}}, "run_times": {"this_property": ["r²SCAN+rVV10 single point with band energies (10 atoms, 3×3×3 k-mesh, bands at 23 k-points): 20 s on 4 vCPUs (Intel Xeon).", "r²SCAN+rVV10 single point with band energies, 4 runs (10 atoms, 3×3×3 k-mesh): from 18 s (bands at 179 k-points) to 36 s (bands at 320 k-points) on 16 vCPUs (Intel Xeon), summing to 1.8 min.", "BoltzTraP2, band interpolation and Boltzmann transport (10 atoms, 7 bands, 437 irreducible k-points): 5 s on 4 vCPUs (Intel Xeon).", "Together these used 30 vCPU-minutes."]}}